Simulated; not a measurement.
{"material": "amorphous Si₀.₅Zr₀.₅O₁.₇₁N₀.₁₉ on 4H-SiC", "family": "amorphous insulators on GaN and silicon carbide", "design": {"channel": "4H-SiC", "host": "Zr", "guest": "Si", "share": 0.5, "nitrogen": 0.1}, "what": "one periodic stack of amorphous Si₀.₅Zr₀.₅O₁.₇₁N₀.₁₉ and 4H-SiC(0001), with two interfaces", "formula": "Zr18C120H24N8O72Si138", "method": "Quenched from the melt with the learned potential PET-MAD, and partly relaxed in r²SCAN with the channel's inner planes held. The barriers use this stack's line-up, HSE06 edges for the channel, and dielectric-dependent PBE0 edges for the vibrating glass. The channel is two mirrored halves, whose backs are capped with hydrogen and face each other across a gap.", "check_against_measurements": {"summary": "Barriers for holes were compared with 18 photoemission values from three groups, mostly of simple oxides on GaN. A change of insulator within one group's values was 0.63 eV off, against 1.03 eV for predicting no change, but among the metal oxides alone it was hardly better than predicting no change. Barriers for electrons failed the same check (1.6 eV off, no better than no change), and oxynitrides, the interface's own dipole and the other properties are unchecked.", "properties": {"barrier for holes": {"bar": "missed, with an error in a change of 0.63 eV, where 0.5 was allowed and predicting no change gives 1.03", "least_change_taken_as_resolved": "0.65 eV"}}, "failed": {"barrier for electrons": "an error in a change of 1.63 eV, against a bar of 0.50 and 1.60 for predicting no change"}}, "known_limit": "Against 12 measured cases on GaN and SiC, ten of this method's conduction edges were within about 0.8 eV, as often high as low. MgO's was about 3 eV too low, and that of an oxide of Al and Ti 1.5 eV too high. So a change in the barrier for electrons between insulators was no better than predicting none.", "caveats": ["By our own rule, a cell is partly crystallised if its cations' strongest Bragg peak is over half a perfect crystal's. Glassy ones have 0.15 to 0.4 of it, and some lie between.", "The hybrid's gaps of these glasses can miss those of real films by about 2 eV either way. Silica's is 9.9 eV against a measured 8.9 (Afanas'ev and Stesmans, 2000), and MgO's barriers on GaN are 2.3 eV for holes and 0.1 for electrons, against a measured 1.2 and 2.8 (Supardan and colleagues, 2019)."], "against_photoemission": "This very pair wasn't compared. In the check's SiO₂ on 4H-SiC, the insulator's conduction edge over the channel's valence edge is 0.13 eV above one group's measured value, and the barrier for holes is 0.88 eV above one group's measured value. Nitrogen moves the valence edge, and this design may miss by another amount.", "quench_ps": 13.8, "partly_crystallised": false, "strongest_bragg_peak_of_the_cations": 0.264, "barriers_ev": {"electrons": 1.502, "holes": 1.432}, "r2scan_gap_at_one_k_point_ev": 2.963, "largest_force_left_ev_angstrom": 0.099, "structure_from_learned_potential": {"lattice_angstrom": [[9.228, 5.328, 0.0], [-9.228, 5.328, 0.0], [0.0, 0.0, 45.379]], "sites_fractional": [["Si", 0.0004, 0.5032, 0.6028], ["Si", 0.167, 0.8396, 0.6032], ["Si", 0.9972, 0.0005, 0.6073], ["Si", 0.1624, 0.3358, 0.6047], ["Si", 0.3349, 0.6701, 0.6044], ["Si", 0.3359, 0.171, 0.6022], ["Si", 0.5004, 0.5026, 0.6031], ["Si", 0.6679, 0.84, 0.605], ["Si", 0.4968, 0.0008, 0.6033], ["Si", 0.6663, 0.3368, 0.6026], ["Si", 0.8311, 0.6671, 0.6028], ["Si", 0.8364, 0.1754, 0.6031], ["C", 0.1678, 0.6716, 0.5907], ["C", 0.3334, 0.0025, 0.5886], ["C", 0.1647, 0.168, 0.5919], ["C", 0.332, 0.5009, 0.591], ["C", 0.5016, 0.8369, 0.5905], ["C", 0.5004, 0.3369, 0.5888], ["C", 0.6661, 0.6724, 0.5901], ["C", 0.8344, 0.0047, 0.5912], ["C", 0.6649, 0.1679, 0.5908], ["C", 0.8338, 0.5021, 0.589], ["C", 0.9985, 0.8356, 0.5909], ["C", 0.0011, 0.3378, 0.5884], ["Si", 0.1669, 0.6676, 0.5486], ["Si", 0.3334, 0.0001, 0.5477], ["Si", 0.1655, 0.1666, 0.5492], ["Si", 0.3328, 0.4998, 0.5488], ["Si", 0.5006, 0.834, 0.5485], ["Si", 0.5, 0.3339, 0.5478], ["Si", 0.6665, 0.6681, 0.5484], ["Si", 0.8338, 0.0006, 0.549], ["Si", 0.6662, 0.1667, 0.5485], ["Si", 0.8335, 0.5003, 0.5479], ["Si", 0.9997, 0.834, 0.5488], ["Si", 0.0003, 0.3339, 0.5478], ["C", 0.1667, 0.5, 0.5347], ["C", 0.3333, 0.8333, 0.5347], ["C", 0.1667, 1.0, 0.5347], ["C", 0.3333, 0.3333, 0.5347], ["C", 0.5, 0.6667, 0.5347], ["C", 0.5, 0.1667, 0.5347], ["C", 0.6667, 0.5, 0.5347], ["C", 0.8333, 0.8333, 0.5347], ["C", 0.6667, 1.0, 0.5347], ["C", 0.8333, 0.3333, 0.5347], ["C", 0.0, 0.6667, 0.5347], ["C", 0.0, 0.1667, 0.5347], ["Si", 0.1667, 0.5, 0.4929], ["Si", 0.3333, 0.8333, 0.4929], ["Si", 0.1667, 1.0, 0.4929], ["Si", 0.3333, 0.3333, 0.4929], ["Si", 0.5, 0.6667, 0.4929], ["Si", 0.5, 0.1667, 0.4929], ["Si", 0.6667, 0.5, 0.4929], ["Si", 0.8333, 0.8333, 0.4929], ["Si", 0.6667, 1.0, 0.4929], ["Si", 0.8333, 0.3333, 0.4929], ["Si", 0.0, 0.6667, 0.4929], ["Si", 0.0, 0.1667, 0.4929], ["C", 0.1667, 0.6667, 0.479], ["C", 0.3333, 0.0, 0.479], ["C", 0.1667, 0.1667, 0.479], ["C", 0.3333, 0.5, 0.479], ["C", 0.5, 0.8333, 0.479], ["C", 0.5, 0.3333, 0.479], ["C", 0.6667, 0.6667, 0.479], ["C", 0.8333, 0.0, 0.479], ["C", 0.6667, 0.1667, 0.479], ["C", 0.8333, 0.5, 0.479], ["C", 0.0, 0.8333, 0.479], ["C", 0.0, 0.3333, 0.479], ["Si", 0.1667, 0.6667, 0.4374], ["Si", 0.3333, 0.0, 0.4374], ["Si", 0.1667, 0.1667, 0.4374], ["Si", 0.3333, 0.5, 0.4374], ["Si", 0.5, 0.8333, 0.4374], ["Si", 0.5, 0.3333, 0.4374], ["Si", 0.6667, 0.6667, 0.4374], ["Si", 0.8333, 0.0, 0.4374], ["Si", 0.6667, 0.1667, 0.4374], ["Si", 0.8333, 0.5, 0.4374], ["Si", 0.0, 0.8333, 0.4374], ["Si", 0.0, 0.3333, 0.4374], ["C", 1.0, 0.5, 0.4237], ["C", 0.1667, 0.8333, 0.4237], ["C", 0.0, 0.0, 0.4237], ["C", 0.1667, 0.3333, 0.4237], ["C", 0.3333, 0.6667, 0.4237], ["C", 0.3333, 0.1667, 0.4237], ["C", 0.5, 0.5, 0.4237], ["C", 0.6667, 0.8333, 0.4237], ["C", 0.5, 1.0, 0.4237], ["C", 0.6667, 0.3333, 0.4237], ["C", 0.8333, 0.6667, 0.4237], ["C", 0.8333, 0.1667, 0.4237], ["Si", 1.0, 0.5, 0.382], ["Si", 0.1667, 0.8333, 0.382], ["Si", 0.0, 0.0, 0.382], ["Si", 0.1667, 0.3333, 0.382], ["Si", 0.3333, 0.6667, 0.382], ["Si", 0.3333, 0.1667, 0.382], ["Si", 0.5, 0.5, 0.382], ["Si", 0.6667, 0.8333, 0.382], ["Si", 0.5, 1.0, 0.382], ["Si", 0.6667, 0.3333, 0.382], ["Si", 0.8333, 0.6667, 0.382], ["Si", 0.8333, 0.1667, 0.382], ["C", 0.1667, 0.6667, 0.3681], ["C", 0.3333, 0.0, 0.3681], ["C", 0.1667, 0.1667, 0.3681], ["C", 0.3333, 0.5, 0.3681], ["C", 0.5, 0.8333, 0.3681], ["C", 0.5, 0.3333, 0.3681], ["C", 0.6667, 0.6667, 0.3681], ["C", 0.8333, 0.0, 0.3681], ["C", 0.6667, 0.1667, 0.3681], ["C", 0.8333, 0.5, 0.3681], ["C", 0.0, 0.8333, 0.3681], ["C", 0.0, 0.3333, 0.3681], ["H", 0.1667, 0.6667, 0.3445], ["H", 0.3333, 0.0, 0.3445], ["H", 0.1667, 0.1667, 0.3445], ["H", 0.3333, 0.5, 0.3445], ["H", 0.5, 0.8333, 0.3445], ["H", 0.5, 0.3333, 0.3445], ["H", 0.6667, 0.6667, 0.3445], ["H", 0.8333, 0.0, 0.3445], ["H", 0.6667, 0.1667, 0.3445], ["H", 0.8333, 0.5, 0.3445], ["H", 0.0, 0.8333, 0.3445], ["H", 0.0, 0.3333, 0.3445], ["Si", 0.001, 0.4944, 0.0003], ["Si", 0.1598, 0.8342, 0.9986], ["Si", 0.9943, 0.9944, 0.0027], ["Si", 0.163, 0.3233, 0.9988], ["Si", 0.3308, 0.6682, 0.9996], ["Si", 0.3329, 0.1721, 0.9986], ["Si", 0.4993, 0.5042, 0.0006], ["Si", 0.6642, 0.8371, 0.9985], ["Si", 0.5013, 0.0038, 0.0005], ["Si", 0.6709, 0.3429, 0.9974], ["Si", 0.8348, 0.6685, 0.002], ["Si", 0.8298, 0.1658, 0.0027], ["C", 0.1631, 0.6675, 0.0126], ["C", 0.3314, 0.0014, 0.0115], ["C", 0.1652, 0.1632, 0.0143], ["C", 0.327, 0.4969, 0.0131], ["C", 0.4981, 0.8345, 0.0139], ["C", 0.5013, 0.3358, 0.0127], ["C", 0.6669, 0.6714, 0.0139], ["C", 0.8296, 0.0002, 0.0145], ["C", 0.6666, 0.1724, 0.0138], ["C", 0.8365, 0.5002, 0.0139], ["C", 0.0001, 0.8331, 0.016], ["C", 0.9998, 0.3291, 0.0142], ["Si", 0.1657, 0.6671, 0.055], ["Si", 0.3326, 0.0001, 0.0547], ["Si", 0.1671, 0.1667, 0.0557], ["Si", 0.3318, 0.4991, 0.055], ["Si", 0.4998, 0.8332, 0.0553], ["Si", 0.5005, 0.3336, 0.0549], ["Si", 0.6665, 0.668, 0.0554], ["Si", 0.8321, 0.9996, 0.056], ["Si", 0.6667, 0.1683, 0.0555], ["Si", 0.8338, 0.4996, 0.0554], ["Si", 0.0006, 0.8331, 0.0565], ["Si", 0.0003, 0.3326, 0.0559], ["C", 0.1667, 0.5, 0.0692], ["C", 0.3333, 0.8333, 0.0692], ["C", 0.1667, 1.0, 0.0692], ["C", 0.3333, 0.3333, 0.0692], ["C", 0.5, 0.6667, 0.0692], ["C", 0.5, 0.1667, 0.0692], ["C", 0.6667, 0.5, 0.0692], ["C", 0.8333, 0.8333, 0.0692], ["C", 0.6667, 1.0, 0.0692], ["C", 0.8333, 0.3333, 0.0692], ["C", 0.0, 0.6667, 0.0692], ["C", 0.0, 0.1667, 0.0692], ["Si", 0.1667, 0.5, 0.111], ["Si", 0.3333, 0.8333, 0.111], ["Si", 0.1667, 1.0, 0.111], ["Si", 0.3333, 0.3333, 0.111], ["Si", 0.5, 0.6667, 0.111], ["Si", 0.5, 0.1667, 0.111], ["Si", 0.6667, 0.5, 0.111], ["Si", 0.8333, 0.8333, 0.111], ["Si", 0.6667, 1.0, 0.111], ["Si", 0.8333, 0.3333, 0.111], ["Si", 0.0, 0.6667, 0.111], ["Si", 0.0, 0.1667, 0.111], ["C", 0.1667, 0.6667, 0.1249], ["C", 0.3333, 0.0, 0.1249], ["C", 0.1667, 0.1667, 0.1249], ["C", 0.3333, 0.5, 0.1249], ["C", 0.5, 0.8333, 0.1249], ["C", 0.5, 0.3333, 0.1249], ["C", 0.6667, 0.6667, 0.1249], ["C", 0.8333, 0.0, 0.1249], ["C", 0.6667, 0.1667, 0.1249], ["C", 0.8333, 0.5, 0.1249], ["C", 0.0, 0.8333, 0.1249], ["C", 0.0, 0.3333, 0.1249], ["Si", 0.1667, 0.6667, 0.1665], ["Si", 0.3333, 0.0, 0.1665], ["Si", 0.1667, 0.1667, 0.1665], ["Si", 0.3333, 0.5, 0.1665], ["Si", 0.5, 0.8333, 0.1665], ["Si", 0.5, 0.3333, 0.1665], ["Si", 0.6667, 0.6667, 0.1665], ["Si", 0.8333, 0.0, 0.1665], ["Si", 0.6667, 0.1667, 0.1665], ["Si", 0.8333, 0.5, 0.1665], ["Si", 0.0, 0.8333, 0.1665], ["Si", 0.0, 0.3333, 0.1665], ["C", 1.0, 0.5, 0.1802], ["C", 0.1667, 0.8333, 0.1802], ["C", 0.0, 0.0, 0.1802], ["C", 0.1667, 0.3333, 0.1802], ["C", 0.3333, 0.6667, 0.1802], ["C", 0.3333, 0.1667, 0.1802], ["C", 0.5, 0.5, 0.1802], ["C", 0.6667, 0.8333, 0.1802], ["C", 0.5, 1.0, 0.1802], ["C", 0.6667, 0.3333, 0.1802], ["C", 0.8333, 0.6667, 0.1802], ["C", 0.8333, 0.1667, 0.1802], ["Si", 1.0, 0.5, 0.2219], ["Si", 0.1667, 0.8333, 0.2219], ["Si", 0.0, 0.0, 0.2219], ["Si", 0.1667, 0.3333, 0.2219], ["Si", 0.3333, 0.6667, 0.2219], ["Si", 0.3333, 0.1667, 0.2219], ["Si", 0.5, 0.5, 0.2219], ["Si", 0.6667, 0.8333, 0.2219], ["Si", 0.5, 1.0, 0.2219], ["Si", 0.6667, 0.3333, 0.2219], ["Si", 0.8333, 0.6667, 0.2219], ["Si", 0.8333, 0.1667, 0.2219], ["C", 0.1667, 0.6667, 0.2358], ["C", 0.3333, 0.0, 0.2358], ["C", 0.1667, 0.1667, 0.2358], ["C", 0.3333, 0.5, 0.2358], ["C", 0.5, 0.8333, 0.2358], ["C", 0.5, 0.3333, 0.2358], ["C", 0.6667, 0.6667, 0.2358], ["C", 0.8333, 0.0, 0.2358], ["C", 0.6667, 0.1667, 0.2358], ["C", 0.8333, 0.5, 0.2358], ["C", 0.0, 0.8333, 0.2358], ["C", 0.0, 0.3333, 0.2358], ["H", 0.1667, 0.6667, 0.2594], ["H", 0.3333, 0.0, 0.2594], ["H", 0.1667, 0.1667, 0.2594], ["H", 0.3333, 0.5, 0.2594], ["H", 0.5, 0.8333, 0.2594], ["H", 0.5, 0.3333, 0.2594], ["H", 0.6667, 0.6667, 0.2594], ["H", 0.8333, 0.0, 0.2594], ["H", 0.6667, 0.1667, 0.2594], ["H", 0.8333, 0.5, 0.2594], ["H", 0.0, 0.8333, 0.2594], ["H", 0.0, 0.3333, 0.2594], ["O", 0.8531, 0.2046, 0.6388], ["N", 0.438, 0.9149, 0.7726], ["O", 0.2941, 0.0076, 0.6861], ["O", 0.8262, 0.8312, 0.6893], ["O", 0.9062, 0.014, 0.8684], ["N", 0.7215, 0.4253, 0.8889], ["Zr", 0.7874, 0.655, 0.7147], ["Si", 0.9917, 0.3064, 0.9484], ["O", 0.9919, 0.3709, 0.6886], ["Zr", 0.0498, 0.5725, 0.7068], ["O", 0.5794, 0.3768, 0.7822], ["N", 0.6597, 0.862, 0.9604], ["Si", 0.216, 0.2024, 0.9382], ["O", 0.631, 0.1981, 0.8111], ["N", 0.1302, 0.2814, 0.9603], ["N", 0.4078, 0.7363, 0.8219], ["O", 0.5543, 0.7819, 0.8884], ["Si", 0.6611, 0.0138, 0.9487], ["O", 0.6729, 0.4492, 0.8339], ["Zr", 0.9635, 0.8629, 0.8744], ["O", 0.3493, 0.1604, 0.6381], ["O", 0.9961, 0.5287, 0.8468], ["O", 0.4489, 0.9398, 0.8643], ["Si", 0.6645, 0.513, 0.8659], ["O", 0.6351, 0.5896, 0.9153], ["Zr", 0.8964, 0.3997, 0.8822], ["O", 0.5046, 0.5159, 0.8618], ["O", 0.9389, 0.1062, 0.8124], ["O", 0.6736, 0.8571, 0.6426], ["O", 0.3185, 0.5412, 0.9204], ["Si", 0.1943, 0.2471, 0.7329], ["O", 0.9757, 0.3099, 0.9139], ["O", 0.5462, 0.4966, 0.7373], ["O", 0.1056, 0.1009, 0.7127], ["O", 0.8542, 0.2312, 0.8553], ["O", 0.2481, 0.1729, 0.8185], ["O", 0.7382, 0.1463, 0.7438], ["O", 0.5192, 0.9495, 0.7007], ["O", 0.372, 0.5958, 0.7537], ["Zr", 0.2034, 0.6465, 0.9249], ["Zr", 0.7814, 0.541, 0.9306], ["Si", 0.8222, 0.94, 0.6639], ["O", 0.3223, 0.1895, 0.9628], ["O", 0.6928, 0.3728, 0.9619], ["O", 0.1314, 0.8274, 0.8757], ["Zr", 0.2249, 0.7525, 0.8509], ["O", 0.809, 0.642, 0.6385], ["Si", 0.6858, 0.3667, 0.806], ["O", 0.8336, 0.4832, 0.7302], ["O", 0.2999, 0.9587, 0.8226], ["O", 0.0225, 0.8977, 0.8287], ["O", 0.5325, 0.0277, 0.9649], ["O", 0.665, 0.3545, 0.6385], ["Si", 0.3394, 0.0158, 0.6526], ["Zr", 0.5855, 0.7409, 0.8413], ["O", 0.1361, 0.3382, 0.6406], ["O", 0.2819, 0.2911, 0.9081], ["Zr", 0.5294, 0.0505, 0.7371], ["Si", 0.8514, 0.0875, 0.8444], ["O", 0.4722, 0.9939, 0.6403], ["Si", 0.0187, 0.5176, 0.8119], ["O", 0.6719, 0.5008, 0.6863], ["O", 0.1713, 0.3429, 0.8465], ["O", 0.1185, 0.4543, 0.7992], ["O", 0.1366, 0.8369, 0.9617], ["O", 0.2866, 0.3918, 0.7126], ["O", 0.2561, 0.6747, 0.6981], ["Si", 0.4244, 0.5405, 0.726], ["O", 0.0012, 0.49, 0.6389], ["Zr", 0.3038, 0.6995, 0.7803], ["O", 0.7734, 0.6913, 0.8635], ["Zr", 0.5254, 0.6649, 0.9346], ["O", 0.3124, 0.2743, 0.7594], ["N", 0.995, 0.7276, 0.6985], ["O", 0.1852, 0.8733, 0.6396], ["O", 0.6462, 0.0327, 0.9136], ["N", 0.9776, 0.9828, 0.645], ["O", 0.5219, 0.4996, 0.6389], ["Si", 0.1807, 0.0021, 0.8119], ["O", 0.4946, 0.2173, 0.7332], ["O", 0.5008, 0.5224, 0.9656], ["O", 0.0827, 0.6118, 0.7524], ["O", 0.2207, 0.5998, 0.8792], ["O", 0.7087, 0.7514, 0.8087], ["Zr", 0.5061, 0.986, 0.8167], ["O", 0.1139, 0.9734, 0.7787], ["Si", 0.0283, 0.8873, 0.9443], ["Zr", 0.1392, 0.2707, 0.8055], ["O", 0.8688, 0.6877, 0.7617], ["O", 0.6826, 0.9681, 0.8356], ["O", 0.8255, 0.0609, 0.6857], ["O", 0.9843, 0.5655, 0.9151], ["O", 0.5164, 0.6598, 0.7012], ["Zr", 0.0737, 0.9303, 0.6834], ["O", 0.3276, 0.6784, 0.9643], ["O", 0.9735, 0.9661, 0.9677], ["O", 0.8279, 0.9209, 0.7504], ["O", 0.014, 0.4596, 0.9642], ["N", 0.8625, 0.46, 0.7925], ["Zr", 0.8778, 0.0981, 0.7285], ["O", 0.3694, 0.8388, 0.9166], ["O", 0.1247, 0.0365, 0.9244], ["O", 0.0647, 0.2438, 0.7528], ["O", 0.8494, 0.6773, 0.9668], ["O", 0.1323, 0.6926, 0.8074], ["Si", 0.9948, 0.3446, 0.654], ["Zr", 0.2995, 0.4411, 0.8797], ["Si", 0.4867, 0.336, 0.7528], ["O", 0.9252, 0.7837, 0.9182], ["Si", 0.665, 0.4973, 0.6518], ["O", 0.8261, 0.1654, 0.963], ["Zr", 0.8926, 0.8628, 0.7864], ["Si", 0.5069, 0.9049, 0.8944], ["O", 0.3496, 0.6802, 0.6395], ["Zr", 0.4425, 0.7696, 0.6783], ["Si", 0.9118, 0.5587, 0.7611]]}, "structure_after_r2scan": {"lattice_angstrom": [[9.228, 5.328, 0.0], [-9.228, 5.328, 0.0], [0.0, 0.0, 45.379]], "sites_fractional": [["Si", 0.0013, 0.502, 0.6026], ["Si", 0.1687, 0.8389, 0.6028], ["Si", 0.9986, 0.9993, 0.6065], ["Si", 0.1643, 0.3349, 0.6042], ["Si", 0.3359, 0.6693, 0.6047], ["Si", 0.3369, 0.1703, 0.6024], ["Si", 0.5026, 0.5026, 0.6035], ["Si", 0.6697, 0.8387, 0.605], ["Si", 0.4994, 0.0013, 0.6031], ["Si", 0.6677, 0.3374, 0.6031], ["Si", 0.8333, 0.6669, 0.6027], ["Si", 0.8371, 0.174, 0.6028], ["C", 0.169, 0.6709, 0.5908], ["C", 0.3349, 0.0025, 0.5885], ["C", 0.1665, 0.1675, 0.5916], ["C", 0.334, 0.5009, 0.5911], ["C", 0.5028, 0.8363, 0.5907], ["C", 0.5012, 0.3363, 0.5891], ["C", 0.6678, 0.6719, 0.59], ["C", 0.8351, 0.004, 0.5909], ["C", 0.6666, 0.1688, 0.5907], ["C", 0.8351, 0.5017, 0.5891], ["C", 0.0003, 0.8348, 0.5905], ["C", 0.0021, 0.337, 0.5882], ["Si", 0.167, 0.6674, 0.5487], ["Si", 0.3336, 0.0002, 0.5477], ["Si", 0.166, 0.1665, 0.5491], ["Si", 0.3333, 0.4998, 0.5489], ["Si", 0.5008, 0.8338, 0.5487], ["Si", 0.5, 0.3338, 0.548], ["Si", 0.6667, 0.668, 0.5485], ["Si", 0.8338, 0.0004, 0.5489], ["Si", 0.6664, 0.167, 0.5485], ["Si", 0.8337, 0.5001, 0.548], ["Si", 0.9999, 0.8336, 0.5486], ["Si", 0.0004, 0.3338, 0.5477], ["C", 0.1667, 0.5, 0.5347], ["C", 0.3333, 0.8333, 0.5347], ["C", 0.1667, 1.0, 0.5347], ["C", 0.3333, 0.3333, 0.5347], ["C", 0.5, 0.6667, 0.5347], ["C", 0.5, 0.1667, 0.5347], ["C", 0.6667, 0.5, 0.5347], ["C", 0.8333, 0.8333, 0.5347], ["C", 0.6667, 1.0, 0.5347], ["C", 0.8333, 0.3333, 0.5347], ["C", 0.0, 0.6667, 0.5347], ["C", 0.0, 0.1667, 0.5347], ["Si", 0.1667, 0.5, 0.4929], ["Si", 0.3333, 0.8333, 0.4929], ["Si", 0.1667, 1.0, 0.4929], ["Si", 0.3333, 0.3333, 0.4929], ["Si", 0.5, 0.6667, 0.4929], ["Si", 0.5, 0.1667, 0.4929], ["Si", 0.6667, 0.5, 0.4929], ["Si", 0.8333, 0.8333, 0.4929], ["Si", 0.6667, 1.0, 0.4929], ["Si", 0.8333, 0.3333, 0.4929], ["Si", 0.0, 0.6667, 0.4929], ["Si", 0.0, 0.1667, 0.4929], ["C", 0.1667, 0.6667, 0.479], ["C", 0.3333, 0.0, 0.479], ["C", 0.1667, 0.1667, 0.479], ["C", 0.3333, 0.5, 0.479], ["C", 0.5, 0.8333, 0.479], ["C", 0.5, 0.3333, 0.479], ["C", 0.6667, 0.6667, 0.479], ["C", 0.8333, 0.0, 0.479], ["C", 0.6667, 0.1667, 0.479], ["C", 0.8333, 0.5, 0.479], ["C", 0.0, 0.8333, 0.479], ["C", 0.0, 0.3333, 0.479], ["Si", 0.1667, 0.6667, 0.4374], ["Si", 0.3333, 0.0, 0.4374], ["Si", 0.1667, 0.1667, 0.4374], ["Si", 0.3333, 0.5, 0.4374], ["Si", 0.5, 0.8333, 0.4374], ["Si", 0.5, 0.3333, 0.4374], ["Si", 0.6667, 0.6667, 0.4374], ["Si", 0.8333, 0.0, 0.4374], ["Si", 0.6667, 0.1667, 0.4374], ["Si", 0.8333, 0.5, 0.4374], ["Si", 0.0, 0.8333, 0.4374], ["Si", 0.0, 0.3333, 0.4374], ["C", 1.0, 0.5, 0.4237], ["C", 0.1667, 0.8333, 0.4237], ["C", 0.0, 0.0, 0.4237], ["C", 0.1667, 0.3333, 0.4237], ["C", 0.3333, 0.6667, 0.4237], ["C", 0.3333, 0.1667, 0.4237], ["C", 0.5, 0.5, 0.4237], ["C", 0.6667, 0.8333, 0.4237], ["C", 0.5, 1.0, 0.4237], ["C", 0.6667, 0.3333, 0.4237], ["C", 0.8333, 0.6667, 0.4237], ["C", 0.8333, 0.1667, 0.4237], ["Si", 1.0, 0.5, 0.382], ["Si", 0.1667, 0.8333, 0.382], ["Si", 0.0, 0.0, 0.382], ["Si", 0.1667, 0.3333, 0.382], ["Si", 0.3333, 0.6667, 0.382], ["Si", 0.3333, 0.1667, 0.382], ["Si", 0.5, 0.5, 0.382], ["Si", 0.6667, 0.8333, 0.382], ["Si", 0.5, 1.0, 0.382], ["Si", 0.6667, 0.3333, 0.382], ["Si", 0.8333, 0.6667, 0.382], ["Si", 0.8333, 0.1667, 0.382], ["C", 0.1667, 0.6667, 0.3681], ["C", 0.3333, 0.0, 0.3681], ["C", 0.1667, 0.1667, 0.3681], ["C", 0.3333, 0.5, 0.3681], ["C", 0.5, 0.8333, 0.3681], ["C", 0.5, 0.3333, 0.3681], ["C", 0.6667, 0.6667, 0.3681], ["C", 0.8333, 0.0, 0.3681], ["C", 0.6667, 0.1667, 0.3681], ["C", 0.8333, 0.5, 0.3681], ["C", 0.0, 0.8333, 0.3681], ["C", 0.0, 0.3333, 0.3681], ["H", 0.1667, 0.6667, 0.3445], ["H", 0.3333, 0.0, 0.3445], ["H", 0.1667, 0.1667, 0.3445], ["H", 0.3333, 0.5, 0.3445], ["H", 0.5, 0.8333, 0.3445], ["H", 0.5, 0.3333, 0.3445], ["H", 0.6667, 0.6667, 0.3445], ["H", 0.8333, 0.0, 0.3445], ["H", 0.6667, 0.1667, 0.3445], ["H", 0.8333, 0.5, 0.3445], ["H", 0.0, 0.8333, 0.3445], ["H", 0.0, 0.3333, 0.3445], ["Si", 0.0004, 0.4905, 0.0002], ["Si", 0.1601, 0.8308, 0.9991], ["Si", 0.9931, 0.9909, 0.0028], ["Si", 0.1627, 0.3194, 0.9991], ["Si", 0.3295, 0.6638, 0.9996], ["Si", 0.3318, 0.1676, 0.9993], ["Si", 0.4982, 0.4998, 0.0009], ["Si", 0.6631, 0.833, 0.9987], ["Si", 0.5006, 0.0003, 0.0004], ["Si", 0.6696, 0.3391, 0.9979], ["Si", 0.8359, 0.6661, 0.0017], ["Si", 0.8281, 0.1617, 0.0028], ["C", 0.1625, 0.6637, 0.0126], ["C", 0.3315, 0.9983, 0.0119], ["C", 0.1641, 0.1594, 0.0146], ["C", 0.3269, 0.494, 0.0133], ["C", 0.4967, 0.831, 0.0139], ["C", 0.5002, 0.3323, 0.0131], ["C", 0.6671, 0.6677, 0.0136], ["C", 0.8287, 0.9972, 0.0146], ["C", 0.6656, 0.1691, 0.0138], ["C", 0.8363, 0.4978, 0.0137], ["C", 0.9998, 0.8303, 0.0162], ["C", 0.9986, 0.3255, 0.0142], ["Si", 0.1654, 0.6663, 0.055], ["Si", 0.3327, 0.9995, 0.0547], ["Si", 0.1667, 0.1659, 0.0557], ["Si", 0.3316, 0.4984, 0.055], ["Si", 0.4994, 0.8326, 0.0552], ["Si", 0.5004, 0.333, 0.0549], ["Si", 0.6667, 0.6676, 0.0552], ["Si", 0.8319, 0.999, 0.056], ["Si", 0.6665, 0.1678, 0.0555], ["Si", 0.834, 0.4994, 0.0553], ["Si", 0.0005, 0.8327, 0.0564], ["Si", 0.0, 0.3319, 0.0558], ["C", 0.1667, 0.5, 0.0692], ["C", 0.3333, 0.8333, 0.0692], ["C", 0.1667, 1.0, 0.0692], ["C", 0.3333, 0.3333, 0.0692], ["C", 0.5, 0.6667, 0.0692], ["C", 0.5, 0.1667, 0.0692], ["C", 0.6667, 0.5, 0.0692], ["C", 0.8333, 0.8333, 0.0692], ["C", 0.6667, 1.0, 0.0692], ["C", 0.8333, 0.3333, 0.0692], ["C", 0.0, 0.6667, 0.0692], ["C", 0.0, 0.1667, 0.0692], ["Si", 0.1667, 0.5, 0.111], ["Si", 0.3333, 0.8333, 0.111], ["Si", 0.1667, 1.0, 0.111], ["Si", 0.3333, 0.3333, 0.111], ["Si", 0.5, 0.6667, 0.111], ["Si", 0.5, 0.1667, 0.111], ["Si", 0.6667, 0.5, 0.111], ["Si", 0.8333, 0.8333, 0.111], ["Si", 0.6667, 1.0, 0.111], ["Si", 0.8333, 0.3333, 0.111], ["Si", 0.0, 0.6667, 0.111], ["Si", 0.0, 0.1667, 0.111], ["C", 0.1667, 0.6667, 0.1249], ["C", 0.3333, 0.0, 0.1249], ["C", 0.1667, 0.1667, 0.1249], ["C", 0.3333, 0.5, 0.1249], ["C", 0.5, 0.8333, 0.1249], ["C", 0.5, 0.3333, 0.1249], ["C", 0.6667, 0.6667, 0.1249], ["C", 0.8333, 0.0, 0.1249], ["C", 0.6667, 0.1667, 0.1249], ["C", 0.8333, 0.5, 0.1249], ["C", 0.0, 0.8333, 0.1249], ["C", 0.0, 0.3333, 0.1249], ["Si", 0.1667, 0.6667, 0.1665], ["Si", 0.3333, 0.0, 0.1665], ["Si", 0.1667, 0.1667, 0.1665], ["Si", 0.3333, 0.5, 0.1665], ["Si", 0.5, 0.8333, 0.1665], ["Si", 0.5, 0.3333, 0.1665], ["Si", 0.6667, 0.6667, 0.1665], ["Si", 0.8333, 0.0, 0.1665], ["Si", 0.6667, 0.1667, 0.1665], ["Si", 0.8333, 0.5, 0.1665], ["Si", 0.0, 0.8333, 0.1665], ["Si", 0.0, 0.3333, 0.1665], ["C", 1.0, 0.5, 0.1802], ["C", 0.1667, 0.8333, 0.1802], ["C", 0.0, 0.0, 0.1802], ["C", 0.1667, 0.3333, 0.1802], ["C", 0.3333, 0.6667, 0.1802], ["C", 0.3333, 0.1667, 0.1802], ["C", 0.5, 0.5, 0.1802], ["C", 0.6667, 0.8333, 0.1802], ["C", 0.5, 1.0, 0.1802], ["C", 0.6667, 0.3333, 0.1802], ["C", 0.8333, 0.6667, 0.1802], ["C", 0.8333, 0.1667, 0.1802], ["Si", 1.0, 0.5, 0.2219], ["Si", 0.1667, 0.8333, 0.2219], ["Si", 0.0, 0.0, 0.2219], ["Si", 0.1667, 0.3333, 0.2219], ["Si", 0.3333, 0.6667, 0.2219], ["Si", 0.3333, 0.1667, 0.2219], ["Si", 0.5, 0.5, 0.2219], ["Si", 0.6667, 0.8333, 0.2219], ["Si", 0.5, 1.0, 0.2219], ["Si", 0.6667, 0.3333, 0.2219], ["Si", 0.8333, 0.6667, 0.2219], ["Si", 0.8333, 0.1667, 0.2219], ["C", 0.1667, 0.6667, 0.2358], ["C", 0.3333, 0.0, 0.2358], ["C", 0.1667, 0.1667, 0.2358], ["C", 0.3333, 0.5, 0.2358], ["C", 0.5, 0.8333, 0.2358], ["C", 0.5, 0.3333, 0.2358], ["C", 0.6667, 0.6667, 0.2358], ["C", 0.8333, 0.0, 0.2358], ["C", 0.6667, 0.1667, 0.2358], ["C", 0.8333, 0.5, 0.2358], ["C", 0.0, 0.8333, 0.2358], ["C", 0.0, 0.3333, 0.2358], ["H", 0.1667, 0.6667, 0.2594], ["H", 0.3333, 0.0, 0.2594], ["H", 0.1667, 0.1667, 0.2594], ["H", 0.3333, 0.5, 0.2594], ["H", 0.5, 0.8333, 0.2594], ["H", 0.5, 0.3333, 0.2594], ["H", 0.6667, 0.6667, 0.2594], ["H", 0.8333, 0.0, 0.2594], ["H", 0.6667, 0.1667, 0.2594], ["H", 0.8333, 0.5, 0.2594], ["H", 0.0, 0.8333, 0.2594], ["H", 0.0, 0.3333, 0.2594], ["O", 0.8544, 0.2012, 0.6384], ["N", 0.4403, 0.882, 0.7725], ["O", 0.299, 0.998, 0.6861], ["O", 0.8369, 0.8363, 0.6901], ["O", 0.8984, 0.9838, 0.8693], ["N", 0.7118, 0.4004, 0.8906], ["Zr", 0.7969, 0.6534, 0.7182], ["Si", 0.9893, 0.2956, 0.9489], ["O", 0.9989, 0.3662, 0.6877], ["Zr", 0.0489, 0.5577, 0.7068], ["O", 0.5794, 0.3504, 0.7822], ["N", 0.6561, 0.8533, 0.9605], ["Si", 0.2109, 0.1874, 0.9393], ["O", 0.63, 0.1659, 0.8094], ["N", 0.1269, 0.2709, 0.9609], ["N", 0.4034, 0.7075, 0.8224], ["O", 0.5521, 0.7642, 0.8884], ["Si", 0.657, 0.0035, 0.9484], ["O", 0.6723, 0.4124, 0.8346], ["Zr", 0.9605, 0.8355, 0.8741], ["O", 0.3486, 0.1579, 0.6384], ["O", 0.9933, 0.4995, 0.8475], ["O", 0.4435, 0.9177, 0.8639], ["Si", 0.6604, 0.4834, 0.8654], ["O", 0.638, 0.5836, 0.9163], ["Zr", 0.8856, 0.3732, 0.8827], ["O", 0.503, 0.4895, 0.8619], ["O", 0.9277, 0.0751, 0.8137], ["O", 0.6778, 0.8527, 0.6426], ["O", 0.3162, 0.5237, 0.9211], ["Si", 0.1995, 0.2083, 0.733], ["O", 0.9735, 0.2945, 0.9143], ["O", 0.5472, 0.4636, 0.7369], ["O", 0.1043, 0.073, 0.7105], ["O", 0.8454, 0.2019, 0.8565], ["O", 0.2452, 0.1465, 0.8133], ["O", 0.7551, 0.084, 0.7468], ["O", 0.5335, 0.9254, 0.7003], ["O", 0.3748, 0.5595, 0.7567], ["Zr", 0.2, 0.6279, 0.9249], ["Zr", 0.7803, 0.5291, 0.9305], ["Si", 0.8285, 0.9384, 0.6632], ["O", 0.3217, 0.1817, 0.9636], ["O", 0.6929, 0.3682, 0.9625], ["O", 0.1302, 0.8033, 0.8755], ["Zr", 0.2219, 0.7264, 0.8507], ["O", 0.8149, 0.6454, 0.6385], ["Si", 0.6841, 0.3348, 0.8056], ["O", 0.8369, 0.4665, 0.7294], ["O", 0.2975, 0.9315, 0.8216], ["O", 0.0247, 0.8773, 0.8284], ["O", 0.532, 0.0219, 0.9647], ["O", 0.6679, 0.3584, 0.639], ["Si", 0.3464, 0.0167, 0.6526], ["Zr", 0.5798, 0.7129, 0.842], ["O", 0.1385, 0.335, 0.64], ["O", 0.2804, 0.2749, 0.9092], ["Zr", 0.5533, 0.0209, 0.7379], ["Si", 0.8423, 0.0577, 0.8457], ["O", 0.4782, 0.9977, 0.6398], ["Si", 0.0161, 0.4875, 0.8126], ["O", 0.6822, 0.5124, 0.6869], ["O", 0.1654, 0.3076, 0.8486], ["O", 0.1185, 0.4265, 0.8001], ["O", 0.1367, 0.8313, 0.9626], ["O", 0.2808, 0.3618, 0.715], ["O", 0.2587, 0.6629, 0.701], ["Si", 0.4231, 0.5072, 0.7278], ["O", 0.0023, 0.4864, 0.6387], ["Zr", 0.3012, 0.6678, 0.7802], ["O", 0.7741, 0.6604, 0.8629], ["Zr", 0.5233, 0.6544, 0.935], ["O", 0.3273, 0.2129, 0.753], ["N", 0.9963, 0.7171, 0.6997], ["O", 0.1885, 0.8725, 0.6394], ["O", 0.6424, 0.019, 0.9131], ["N", 0.9796, 0.9766, 0.6438], ["O", 0.527, 0.5041, 0.6394], ["Si", 0.1797, 0.9737, 0.8097], ["O", 0.5496, 0.2041, 0.7331], ["O", 0.5, 0.5143, 0.9659], ["O", 0.0823, 0.5794, 0.7528], ["O", 0.2212, 0.5782, 0.8792], ["O", 0.7058, 0.7248, 0.8097], ["Zr", 0.5027, 0.9564, 0.8161], ["O", 0.1075, 0.9272, 0.7773], ["Si", 0.0183, 0.87, 0.9458], ["Zr", 0.1255, 0.2389, 0.8073], ["O", 0.8672, 0.649, 0.7652], ["O", 0.6745, 0.9386, 0.8367], ["O", 0.8354, 0.0616, 0.685], ["O", 0.9802, 0.5471, 0.9138], ["O", 0.5084, 0.6309, 0.7035], ["Zr", 0.0761, 0.9097, 0.6798], ["O", 0.3234, 0.6661, 0.9642], ["O", 0.9663, 0.9571, 0.9679], ["O", 0.8204, 0.8463, 0.7468], ["O", 0.013, 0.4511, 0.964], ["N", 0.8612, 0.4227, 0.7926], ["Zr", 0.8851, 0.0364, 0.7262], ["O", 0.3694, 0.8196, 0.9166], ["O", 0.1194, 0.0219, 0.9261], ["O", 0.0693, 0.1888, 0.7551], ["O", 0.8587, 0.679, 0.9663], ["O", 0.1286, 0.6626, 0.8076], ["Si", 0.9971, 0.3404, 0.6532], ["Zr", 0.2972, 0.4204, 0.8805], ["Si", 0.5037, 0.3034, 0.7506], ["O", 0.927, 0.7699, 0.9178], ["Si", 0.6707, 0.5025, 0.6525], ["O", 0.823, 0.1581, 0.963], ["Zr", 0.8897, 0.8238, 0.7874], ["Si", 0.5044, 0.8875, 0.8939], ["O", 0.3471, 0.6753, 0.6399], ["Zr", 0.4389, 0.7411, 0.6797], ["Si", 0.911, 0.5235, 0.7614]]}, "definitions": "The barrier for holes is the channel's valence edge less the insulator's, and that for electrons is the insulator's conduction edge less the channel's. By our own rule, the glass's valence edge passes over one filled level for every 20 anions, which in oxides usually puts it 0.2 to 0.7 eV under the highest, and with nitrogen can put it further. Its conduction edge passes over up to as many empty levels that are spread over fewer than ten atoms.", "run_times": ["r²SCAN and HSE06 on the channel's crystal (8 atoms): 8 s on 16 vCPUs (Intel Xeon).", "melt, quench and vibrations of the glass with PET-MAD, 6 runs (110 atoms): 989 to 2,189 s each on 4 vCPUs (AMD EPYC, Intel Xeon).", "r²SCAN relaxation of the glass in the DFT code, 6 runs (110 atoms): 156 to 483 s each on 16 vCPUs (AMD EPYC).", "levels of the glass in the DFT code, once with HSE06 and twice with dielectric-dependent PBE0, 6 runs (110 atoms): 229 to 581 s each on 16 vCPUs (AMD EPYC, Intel Xeon).", "melt and quench of the insulator on the channel with PET-MAD, 10 runs (284 atoms): 714 to 1,800 s each on 16 vCPUs (AMD EPYC, Intel Xeon).", "r²SCAN relaxation of the stack in the DFT code, 10 runs (380 atoms): 240 to 315 s each on 16 vCPUs (AMD EPYC)."]}